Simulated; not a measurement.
{"formula": "Ba3Mo2O2(PO4)4", "space_group": "P-1", "property": "band gap", "method": {"name": "HSE06, without phonons or spin–orbit coupling", "program": "dft", "known_error": "In our one test on a magnet of a 4d or 5d metal HSE06's gap was about 2 eV wider than the measured one, and in 44 magnetic insulators of 3d metals it missed by 0.7 eV on average."}, "notes": ["The least direct gap is taken within one spin.", "HSE06's band edges were sought on its k-mesh, at points where the ground state's bands lie at or near their edges, and where its own levels pointed to a narrower gap. So a place that symmetry doesn't fix is usually taken from those bands, and is only rough.", "Excitations within a partly filled d shell can absorb light far below this gap.", "An atomic sphere holds only a third to three quarters of a 4d or 5d ion's spin.", "Coordinates of k are in the reciprocal axes of the conventional cell.", "The remaining notes are on the crystal's structure and ground state.", "The gap in r²SCAN+U may be too narrow, but a U on Mo or W can also open a gap in a crystal that is really a metal.", "r²SCAN+U can choose the wrong magnetic order, or give one to a crystal that really has none.", "A U can give moments to a compound with one d electron that really has none, as it does the metal SrVO₃, and VO₂, whose ions really pair."], "caution": "Some of these results are doubtful; see the notes after them.", "values": {"band_gap_eV": 2.81, "gap_type": "indirect, but nearly direct", "valence_top_at": "zone-boundary point k = (0.5, 0, 0.5)", "conduction_bottom_at": "near k = (−0.3, 0.18, 0.26)", "least_direct_gap_eV": 2.83, "least_direct_gap_at": "near k = (−0.42, 0.13, 0.22)", "sizes_of_the_largest_moments_within_atomic_spheres_μB": {"Mo": 0.43}}, "structure": {"cell": {"a": 4.841, "b": 9.247, "c": 17.949, "alpha": 88.02, "beta": 88.24, "gamma": 78.39}, "sites": [["Ba", "2i", 0.0387, 0.41, 0.3471], ["Ba", "2i", 0.2781, 0.9959, 0.7491], ["Ba", "2i", 0.403, 0.5951, 0.1455], ["Mo", "2i", 0.1947, 0.2351, 0.5525], ["Mo", "2i", 0.3304, 0.7731, 0.9482], ["P", "2i", 0.1305, 0.2635, 0.178], ["P", "2i", 0.1976, 0.1539, 0.9307], ["P", "2i", 0.2595, 0.8595, 0.5651], ["P", "2i", 0.3672, 0.7119, 0.3207], ["O", "2i", -0.006, 0.7995, 0.5426], ["O", "2i", 0.0069, 0.8244, 0.877], ["O", "2i", 0.0193, 0.5768, 0.8125], ["O", "2i", 0.112, 0.8423, 0.0425], ["O", "2i", 0.158, 0.0184, 0.5911], ["O", "2i", 0.1574, 0.176, 0.2522], ["O", "2i", 0.1719, 0.6981, 0.3892], ["O", "2i", 0.192, 0.2334, 0.855], ["O", "2i", 0.2287, 0.412, 0.5342], ["O", "2i", 0.2318, 0.8146, 0.2584], ["O", "2i", 0.2955, 0.5951, 0.963], ["O", "2i", 0.3334, 0.2388, 0.9874], ["O", "2i", 0.3536, 0.9937, 0.9243], ["O", "2i", 0.3763, 0.2252, 0.6537], ["O", "2i", 0.3968, 0.7611, 0.6285], ["O", "2i", 0.438, 0.2664, 0.1481], ["O", "2i", 0.4438, 0.8616, 0.4942], ["O", "2i", 0.4729, 0.5545, 0.2935]], "relaxed_in": "r²SCAN+U (U = 2.7 eV on Mo)", "starting_structure": "a calculated one from the Materials Project"}, "ground_state": {"method": "r²SCAN+U", "program": "dft", "energy_above_hull_meV_per_atom": 0, "band_gap_eV": 2.26, "magnetic_order": "ferromagnetic", "kind_of_order_is_decided_in_this_method": false}, "notes_on_the_results": {"notes": ["At their nearest, the two edges' k-points lie 0.28 Å⁻¹ apart.", "Both edges belong to the majority spin.", "HSE06 can hold up moments and open a false gap in a compound of a 4d or 5d metal that is really a metal, as many ruthenates and molybdates are.", "The remaining notes are on the crystal's structure and ground state.", "The magnetic order is undecided, since the lowest states are too close to rank with confidence."]}, "run_times": {"this_property": ["HSE06 single point with band energies (54 atoms, 15 k-points, bands at 9 k-points, spin-polarised): 2.2 min on 32 vCPUs (AMD EPYC)."]}}